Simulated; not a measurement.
{"formula": "BaSi4O9", "space_group": "P-6c2", "property": "barrier to an ion's migration", "of": {"ion": "Ba", "charge": 2, "mechanism": "vacancy", "path": "the easiest that leads in all three directions"}, "method": {"name": "r²SCAN in a supercell, on paths from nudged elastic bands in the learned potential PET-MAD", "program": "The DFT code, with UPET 0.3.1 and ASE 3.30 for the paths", "known_error": "For doubly charged ions in crystals without moments we have compared only four barriers with measurements, which plain r²SCAN missed by 0.1 to 0.3 eV, three of them too low; the highest of those barriers is about 2.7 eV."}, "notes": ["The barrier is the least energy, above the lowest form of one isolated vacancy, at which the hops that were found join into one network in three directions. The energy to make the vacancy, its binding to other defects, and zero-point motion are left out.", "The supercell has 84 atoms and repeats every 9.4 Å, with the crystal's lattice held. The vacancy is made by removing Ba²⁺, against a uniform background charge, so no polaron goes with it.", "The potential's own values and the size corrections come from structures that the learned potential PET-MAD relaxed and DFT didn't. The potential was trained on r²SCAN, and has no notion of charge.", "Each energy has its own size correction, for the strain between the defect and its periodic copies, which the potential finds in a cell of 252 atoms. By a sum over point charges, the charge's interaction with its copies makes the barrier too high by about 1.8 eV divided by the static permittivity, which wasn't calculated.", "The search follows a limited number of forms and hops, and can miss a lower path.", "Fixed settings of the search for hops, unless a run says otherwise: BFGS relaxes the defect's forms to 0.015 eV/Å or for 150 steps, whichever comes first. A band starts with 5 to 9 images between its ends, and has springs of 1 eV/Å² and the improved tangent. FIRE moves it to 0.3 eV/Å or for 25 steps, and then, with its top image climbing and looser limits for the others, to 0.04 eV/Å or for 80 steps. A band that passes a resting place is split there. A top image that hasn't settled is then moved on its own, by BFGS. A hop is given up if its ends relax to other places, if over 0.12 eV/Å is left on its top image, or if an atom jumps over 2.2 Å between images. In a larger cell BFGS relaxes each form and saddle to 0.01 eV/Å or for 110 steps, with a saddle kept from moving along its band. Any band still running 120 minutes into the search is stopped, and so is any relaxation at 180 minutes.", "Fixed settings of DFT's correction of a hop: it takes up to 10 quasi-Newton steps, which start from the potential's force constants and move no atom over 0.2 Å. They end once the next is predicted to change the energy by under 0.02 eV, or 0.06 after the last that is allowed, and that change is added. A saddle whose first forces reach 0.15 eV/Å (rms) is also tested by a step off it, if any step is left.", "The remaining notes are on the crystal's structure and ground state.", "The gap in r²SCAN is typically 20 to 30% too narrow, by our tests."], "caution": "Some of these results are doubtful; see the notes after them.", "structure": {"cell": {"a": 6.511, "c": 9.376}, "sites": [["Ba", "2a", 0, 0, 0], ["Si", "2c", "1/3", "2/3", 0], ["Si", "6k", 0.4544, 0.0328, 0.25], ["O", "6k", 0.4024, 0.2567, 0.25], ["O", "12l", 0.1102, 0.4395, 0.107]], "relaxed_in": "r²SCAN", "starting_structure": "a calculated one from the Materials Project"}, "values": {"barrier_in_all_three_directions_eV": 4.17, "hops_calculated_in_DFT": [{"between": "two Ba sites", "length_Å": 6.51, "direction": "along a", "saddle_above_the_lowest_form_eV": 4.17}], "neighbours_of_the_moving_ion": {"at_the_limiting_saddle": "6 O at 2.46 to 2.64 Å and 6 Si at 2.97 to 3.47 Å", "nearest_other_atom_there": "O at 3.31 Å", "nearest_O_there_had_they_not_moved": "2.18 to 2.80 Å", "nearest_O_when_it_is_on_its_lattice_site": "6 at 2.77 Å"}, "size_correction_in_the_barrier_eV": 0.16, "by_the_learned_potential_alone": {"barrier_in_all_three_directions_eV": 4.18, "energies_along_the_limiting_hop_without_size_correction_eV": [0.0, 0.54, 2.31, 4.03, 3.67, 3.41, 3.69, 4.02, 2.28, 0.52, 0.0], "limiting_hop_bows_by_Å": 1.7}}, "ground_state": {"method": "r²SCAN", "program": "dft", "energy_above_hull_meV_per_atom": 9, "magnetic_order": "none"}, "notes_on_the_results": {"notes": ["The path also needs 1 other kind of hop, with a lower saddle, which this calculation left to the potential. The search tries no hop longer than 6.9 Å, and the 4.17 eV hop is nearly that long, so it may have missed a lower path.", "In the potential, and before any correction for the cell's size, the limiting hop has a resting place on the way, 0.61 eV below the saddle.", "On the potential's vacancy and saddle, r²SCAN found forces of 0.38 eV/Å (rms). Relaxing them in r²SCAN moved atoms by up to 0.05 Å. That took 1 step for the vacancy and 2 steps for the saddle.", "The easiest path, which crosses the crystal along c, takes 2.09 eV, by a calculation that rests partly on structures which only the potential relaxed.", "The potential's own barrier is rough, as any over 3 eV is, since a potential learns few cells that are so squeezed.", "In the supercell the potential has 2.58 eV for the saddle that limits its own easiest path, and on the same structures, with no atom moved, a second potential, PET-OMat, has 2.42 eV."]}, "run_times": {"this_property": ["The learned potential PET-MAD, relaxations and nudged elastic bands for a vacancy's hops (83 atoms, at least 2 paths, minima and saddles relaxed again with 251 atoms): 8.9 min on 16 vCPUs (AMD EPYC).", "The learned potential PET-MAD, finite-difference Hessian to precondition DFT's steps, 2 runs (83 atoms): 76 s to 1.8 min each on 4 vCPUs (Intel Xeon).", "r²SCAN single point, 6 runs (83 atoms, 1 k-point, charged cell): 20 to 23 s each on 4 vCPUs (AMD EPYC), summing to 2.2 min.", "Together these used 2.7 vCPU-hours."]}}